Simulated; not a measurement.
{"formula": "Ru", "space_group": "P6_3/mmc", "property": "dilute substitutional solute", "of": {"solute": "Ti"}, "method": {"name": "r²SCAN supercell, relaxed in a fixed cell and corrected for its strain", "program": "dft", "known_error": "In pure non-magnetic metals, plain r²SCAN missed 22 measured heats of solution by 0.13 eV on average and up to 0.5, 32 changes of volume by 0.6 Å³ and up to 3.8, with transition metals' the worst, and 18 bindings with a vacancy by 0.07 eV and up to 0.2, and all three heats at saturation were 0.3 to 0.7 eV too high."}, "notes": ["One atom of Ti took the place of one of Ru in a supercell of 48 atoms that repeats every 9.4 Å, and the atoms were relaxed in the fixed cell.", "No site between the atoms was calculated. Each relaxation kept its starting symmetry, so a lower form with less would have been missed. Zero-point motion and the entropy of vibrations are left out."], "values": {"replaces": "Ru", "heat_of_solution_from_its_element_eV": -1.04, "heat_of_solution_at_saturation_eV": 0.63, "change_of_volume_Å3_per_solute_atom": 1.8, "strongest_binding_with_a_neighbouring_vacancy_eV": 0.14}, "structure": {"cell": {"a": 2.704, "c": 4.261}, "sites": [["Ru", "2c", "1/3", "2/3", 0.25]], "relaxed_in": "r²SCAN", "starting_structure": "a measured one from the Crystallography Open Database"}, "ground_state": {"method": "r²SCAN", "program": "dft", "energy_above_hull_meV_per_atom": 0, "magnetic_order": "none"}, "notes_on_the_results": {"notes": ["Its heat of solution is −1.04 eV, counted from ω-Ti (space group P6/mmm, lower in r²SCAN than its usual form), so dissolving it gives off heat. At saturation the heat is 0.63 eV, with a chemical potential, counted from the element at 0 K, of −1.68 eV for Ti, in equilibrium with solid TiRu from the Materials Project. The higher that is, the less dissolves.", "Relaxing moves the nearest atoms: 12 Ru by 0.01 Å outwards on average. By the cell's stress and the host's bulk modulus, each atom of Ti would swell the crystal by 1.8 Å³, or 14% of a mean atom's volume. The Ti has next to no moment.", "Its binding energy with a vacancy of Ru at 2.64 Å is 0.14 eV, so they attract. There the Ti moves 0.13 Å towards the empty site. With other neighbours it is 0.10 eV for Ru at 2.70 Å. Each is counted from the solute and the vacancy in cells of their own, with every cell corrected for its strain."]}, "run_times": {"this_property": ["Choice of a supercell: 3 s on 16 vCPUs (AMD EPYC).", "r²SCAN single point, 3 runs (2 atoms, 5,184 k-points): 7 to 11 s each on 4 vCPUs (AMD EPYC), summing to 25 s.", "r²SCAN single point, 10 runs: from 50 s (48 atoms, 3×3×3 k-mesh, spin-polarised) to 4.4 min (47 atoms, 6×6×6 k-mesh) on 16 vCPUs (AMD EPYC), summing to 20 min.", "r²SCAN relaxation in a fixed cell, 8 runs (3×3×3 k-mesh): from 28 s (48 atoms, 4 steps) to 79 s (47 atoms, 5 steps) on 16 vCPUs (AMD EPYC), summing to 6.5 min.", "Together these used 7.1 vCPU-hours.", "Its runs, timed or not, include those on the perfect crystal, but not any shared ones behind its elements' energies and its competing phases."]}}